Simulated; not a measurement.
{"formula": "GdAl3(BO3)4", "space_group": "C2", "property": "a calculation that gave no result", "of": {"calculation": "magnetocrystalline anisotropy", "settings": {"functional": "r2SCAN", "self-consistent": true}}, "method": {"name": "magnetocrystalline anisotropy, for the crystal as relaxed in r²SCAN", "program": "dft"}, "notes": ["The remaining notes are on the crystal's structure and ground state.", "The gap in r²SCAN is typically 20 to 30% too narrow, by our tests.", "r²SCAN can choose the wrong magnetic order, or give one to a crystal that really has none."], "caution": "The crystal's structure or ground state is in some doubt; see the notes after the results.", "structure": {"cell": {"a": 7.22, "b": 9.321, "c": 16.18, "beta": 90.5}, "sites": [["Gd", "2a", 0, -0.0028, 0], ["Gd", "4c", 0.1702, 0.9265, 0.668], ["Al", "2a", 0, 0.5504, 0], ["Al", "4c", 0.0376, 0.2111, 0.8143], ["Al", "4c", 0.1299, 0.7127, 0.8523], ["Al", "4c", 0.1673, 0.3723, 0.6656], ["Al", "4c", 0.2034, 0.705, 0.4813], ["B", "2b", 0, 0.4279, 0.5], ["B", "2b", 0, 0.9845, 0.5], ["B", "4c", 0.035, 0.6488, 0.3145], ["B", "4c", 0.1301, 0.1486, 0.3524], ["B", "4c", 0.1666, 0.4904, 0.1634], ["B", "4c", 0.1658, 0.9331, 0.1699], ["B", "4c", 0.2026, 0.2746, 0.9814], ["O", "2b", 0, 0.5762, 0.5], ["O", "2b", 0, 0.8363, 0.5], ["O", "4c", 0.008, 0.2252, 0.3031], ["O", "4c", 0.0231, 0.5041, 0.3255], ["O", "4c", 0.0316, 0.8654, 0.1234], ["O", "4c", 0.0379, 0.5654, 0.1177], ["O", "4c", 0.0686, 0.7246, 0.7411], ["O", "4c", 0.0983, 0.2002, 0.9255], ["O", "4c", 0.1248, 0.3535, 0.5492], ["O", "4c", 0.1396, 0.0035, 0.3414], ["O", "4c", 0.1387, 0.053, 0.5423], ["O", "4c", 0.1592, 0.7236, 0.3635], ["O", "4c", 0.1645, 0.3422, 0.1678], ["O", "4c", 0.1683, 0.0815, 0.1659], ["O", "4c", 0.1748, 0.6976, 0.9699], ["O", "4c", 0.192, 0.4192, 0.9936], ["O", "4c", 0.1989, 0.0586, 0.7906], ["O", "4c", 0.2064, 0.3577, 0.784], ["O", "4c", 0.2342, 0.2243, 0.4079]], "relaxed_in": "r²SCAN", "starting_structure": "a measured one from the Crystallography Open Database"}, "ground_state": {"method": "r²SCAN", "program": "dft", "energy_above_hull_meV_per_atom": 0, "magnetic_order": "ferromagnetic", "kind_of_order_is_decided_in_this_method": false}, "notes_on_the_results": {"notes": ["The anisotropy is not settled, since the spins' response to spin–orbit coupling comes out unstable. An unstable response may be the method's fault, or the calculated collinear order may be no minimum.", "The remaining notes are on the crystal's structure and ground state.", "The magnetic order is undecided, since the lowest states are too close to rank with confidence."]}, "run_times": {"this_calculation": ["r²SCAN single point with force-theorem magnetic anisotropy, stopped by an error, 3 runs (60 atoms, 30 k-points, spin-polarised): 2.9 to 5.6 min each on 16 vCPUs (AMD EPYC), summing to 12 min."]}}